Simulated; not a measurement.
{"formula": "K2MnSi3O8", "space_group": "P1", "property": "band gap", "method": {"name": "HSE06, without phonons or spin–orbit coupling", "program": "dft"}, "notes": ["Excitations within a partly filled d shell can absorb light far below this gap.", "The remaining notes are on the crystal's structure and ground state.", "r²SCAN+U can choose the wrong magnetic order, or give one to a crystal that really has none."], "caution": "The crystal's structure or ground state is in some doubt; see the notes after the results.", "structure": {"cell": {"a": 5.164, "b": 6.803, "c": 6.847, "alpha": 78.61, "beta": 68.37, "gamma": 68.12}, "sites": [["K", "1a", 0, 0, 0], ["K", "1a", 0.0672, 0.3796, 0.385], ["Mn", "1a", 0.7267, 0.5744, 0.961], ["Si", "1a", 0.3225, 0.7782, 0.4429], ["Si", "1a", 0.3914, 0.3961, 0.7782], ["Si", "1a", 0.6586, 0.983, 0.5867], ["O", "1a", 0.0048, 0.9703, 0.459], ["O", "1a", 0.1264, 0.3772, 0.9877], ["O", "1a", 0.2674, 0.6368, 0.6663], ["O", "1a", 0.4238, 0.643, 0.2493], ["O", "1a", 0.4593, 0.2345, 0.5978], ["O", "1a", 0.5623, 0.8925, 0.4255], ["O", "1a", 0.6088, 0.8672, 0.8142], ["O", "1a", 0.6983, 0.3598, 0.808]], "relaxed_in": "r²SCAN+U (U = 1.7 eV on Mn)", "starting_structure": "a guess, made by putting other elements into another crystal's structure, and relaxing or resizing it with learned potentials"}, "values": {"band_gap_eV": 4.04, "gap_type": "direct", "valence_top_at": "Γ", "conduction_bottom_at": "Γ", "least_direct_gap_eV": 4.04, "sizes_of_the_largest_moments_within_atomic_spheres_μB": {"Mn": 4.06}}, "ground_state": {"method": "r²SCAN+U", "program": "dft", "energy_above_hull_meV_per_atom": 4, "band_gap_eV": 3.07, "magnetic_order": "ferromagnetic", "kind_of_order_is_decided_in_this_method": false}, "notes_on_the_results": {"notes": ["Both edges belong to the majority spin.", "The remaining notes are on the crystal's structure and ground state.", "The magnetic order is undecided, since the lowest states are too close to rank with confidence.", "The gap depends on the order: in r²SCAN+U and on the same k-points, another state, with opposed spins and no net moment, has a gap that is 0.20 eV wider."], "on_the_method": {"known_error": "We have no test on such salts of divalent manganese, and in our tests on ten ionic halides without moments, to which it gave 4 to 6 eV, HSE06 was 1.1 to 2.6 eV narrower than the measured band gap."}}, "run_times": {"this_property": ["HSE06 single point with band energies (14 atoms, 36 k-points, bands at 6 k-points, spin-polarised): 23 s on 16 vCPUs (AMD EPYC)."]}}